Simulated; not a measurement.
{"formula": "Pt9Cu2Ag", "space_group": "P4/mmm", "property": "orbital make-up of the electronic states", "method": {"name": "r²SCAN, with Löwdin's projections of the states", "program": "our DFT code", "known_error": "In our tests on 61 crystals, our DFT code and VASP agreed within 0.05 eV on a centre and 1 point on a share nine times in ten, but another choice of orbitals often changes a share by 10 to 60% of itself, and typically moves a centre by 0.1 eV, or by 0.3 for an early metal's d and 0.7 for a metal's p."}, "notes": ["Our DFT code projects the states on free atoms' orbitals, made orthogonal by Löwdin's method, and our own script averages over energy, so counts and shares are approximate.", "A shell's centre is the mean energy of the middle 80% of its filled states, over all its element's atoms, and its marks are the means around their 10% and 90% points. Its count includes its share of the bonds, so a formally empty shell has one too.", "Energies are from the Fermi level, and states are counted down to −12 eV. A shell may have gaps between its marks, so its centre is a mean and needn't be a level. Weight in a distant band can pull a mark far out, and the centre too.", "Densities of states are of both spins, and are converged to about 5%, except beside narrow peaks and in dips. Those at the Fermi level are averaged over about 0.1 eV, so beside a steep edge they take in its tail.", "The rest of the states lies in shells that aren't named, such as most elements' outer s, or in no orbital, as between the atoms. Most metals' empty p shells aren't projected on, so their neighbours' counts and shares take in part of that weight.", "These states are calculated without spin–orbit coupling, which would split Pt 5d."], "values": {"filled_shells": {"Pt 5d": {"electrons_per_atom": 9.0, "centre_eV": -3.3, "lower_mark_eV": -5.9, "upper_mark_eV": -0.8}, "Cu 3d": {"electrons_per_atom": 9.7, "centre_eV": -2.29, "lower_mark_eV": -4.1, "upper_mark_eV": -0.9}, "Ag 4d": {"electrons_per_atom": 9.8, "centre_eV": -4.54, "lower_mark_eV": -6.2, "upper_mark_eV": -1.9}}, "states_at_the_fermi_level_per_eV_per_atom": 0.76, "mean_states_per_eV_per_atom_in_ranges_from_the_fermi_level": {"−1.5 to 0 eV": 1.37, "−0.3 to 0 eV": 0.72, "0 to 0.3 eV": 0.83, "0 to 1.5 eV": 0.47}, "shares_at_the_fermi_level_percent": {"Pt 5d": 79, "Cu 3d": 6, "Ag 4d": 1, "the rest": 14}, "states_at_the_fermi_level_per_eV_per_atom_of_its_element": {"Pt 5d": 0.8, "Cu 3d": 0.27, "Ag 4d": 0.12}}, "structure": {"cell": {"a": 3.902, "c": 11.678}, "sites": [["Pt", "1a", 0, 0, 0], ["Pt", "2e", 0, 0.5, 0.5], ["Pt", "2g", 0, 0, 0.3372], ["Pt", "4i", 0, 0.5, 0.1746], ["Cu", "2h", 0.5, 0.5, 0.3366], ["Ag", "1c", 0.5, 0.5, 0]], "relaxed_in": "r²SCAN", "starting_structure": "a calculated one from the Alexandria database"}, "ground_state": {"method": "r²SCAN", "program": "our DFT code", "energy_above_hull_meV_per_atom": 23, "magnetic_order": "none"}, "notes_on_the_results": {"notes": ["Within 1.5 eV of the Fermi level the density of states, per eV and atom and averaged over about 0.1 eV, is highest (2.52) at −0.85 eV. It stays above half of that from −1.33 to −0.58 eV. Within 1.5 eV of the Fermi level it is lowest (0.15) at the upper end of that range."]}, "run_times": {"this_property": ["Our DFT code, r²SCAN single point with density of states (12 atoms, 243 k-points, 1,734-point k-mesh for the density of states): 19 s on 16 vCPUs (AMD EPYC)."]}}